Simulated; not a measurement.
{"formula": "W2SeS3", "space_group": "P-6m2", "property": "quasiparticle band gap", "method": {"name": "G₀W₀ from r²SCAN, without phonons or spin–orbit coupling, but for the values that name the coupling", "program": "dft", "known_error": "In our tests on nine chalcogenides, nitrides and silicides of early transition metals, G₀W₀ from r²SCAN missed the measured gap by 0.15 eV on average, and was usually too wide."}, "notes": ["For the gap with spin–orbit coupling, each band edge is moved as the coupling moves it in r²SCAN.", "The DFT code gives the quasiparticle levels, and our own scripts extrapolate them in plane waves and k-points and interpolate them onto a denser mesh of k-points."], "caution": "Some of these results are doubtful; see the notes after them.", "structure": {"cell": {"a": 3.2, "c": 25.322}, "sites": [["W", "1a", 0, 0, 0], ["W", "1b", 0, 0, 0.5], ["W", "2h", "1/3", "2/3", 0.2457], ["Se", "2h", "1/3", "2/3", 0.4328], ["S", "2g", 0, 0, 0.1844], ["S", "2g", 0, 0, 0.307], ["S", "2h", "1/3", "2/3", 0.0613]], "relaxed_in": "r²SCAN+rVV10", "starting_structure": "a calculated one from the Alexandria database"}, "values": {"band_gap_eV": 1.49, "gap_type": "indirect, but nearly direct", "valence_top_at": "Γ", "conduction_bottom_at": "K", "least_direct_gap_eV": 1.52, "least_direct_gap_at": "K", "numerical_error_eV": 0.08, "quasiparticle_weight_at_valence_top": 0.76, "quasiparticle_weight_at_conduction_bottom": 0.76, "gap_between_the_same_states_in_r²SCAN_eV": 1.07, "gap_between_the_same_states_with_bare_exchange_eV": 5.7, "band_gap_with_spin_orbit_eV": 1.27, "gap_type_with_spin_orbit": "direct", "valence_top_with_spin_orbit_at": "K", "least_direct_gap_with_spin_orbit_eV": 1.27}, "ground_state": {"method": "r²SCAN+rVV10", "program": "dft", "energy_above_hull_meV_per_atom": 10, "band_gap_eV": 1.07, "band_gap_with_spin_orbit_eV": 0.89, "magnetic_order": "none"}, "notes_on_the_results": {"notes": ["G₀W₀ starts from r²SCAN without rVV10, whose gap on this structure is 1.07 eV.", "Other k-points, in another valley or along a flat band, lie so near an edge in energy that whether the gap is direct is too close to tell. Taken at face value, the valence band is 0.03 eV lower at K than at Γ.", "On 49 k-points, with the screening and the empty bands cut off at 100 eV, G₀W₀'s gap is an unconverged 1.50 eV. Extrapolating the mesh, from 27 and 49 points, changes that by +0.03 eV. Extrapolating the basis, by runs with harder PAW files and cutoffs of up to 260 eV on a coarser mesh, and by a remainder that is fitted to higher cutoffs in small cells, changes it by −0.04 eV. An edge lies between the mesh's points, where the correction is interpolated. The numerical error is about ±0.08 eV, mostly from the basis.", "The remaining notes are on the crystal's structure and ground state.", "The crystal's relaxation began in space group P3m1 with 12 atoms in the primitive cell, and ended within 0.03 Å of the higher symmetry of space group P-6m2."]}, "run_times": {"this_property": ["G₀W₀@r²SCAN quasiparticle energies with their ground state, 4 runs (12 atoms): from 44 s (9 k-points, 639 bands, 105 eV screening cutoff) to 2.5 min (9 k-points, 1,171 bands, 165 eV screening cutoff) on 4 vCPUs, summing to 5.5 min.", "G₀W₀@r²SCAN quasiparticle energies with their ground state, 2 runs (12 atoms): 50 s (49 k-points, 572 bands, 100 eV screening cutoff) and 2.0 min (9 k-points, 2,228 bands, 260 eV screening cutoff) on 16 vCPUs (AMD EPYC).", "r²SCAN+rVV10 single point with band energies, 2 runs (12 atoms, 49 k-points): 10 s (bands at 11 k-points) and 16 s (bands at 1 k-point) on 4 vCPUs.", "r²SCAN single point, 2 runs (12 atoms): 8 s (49 k-points) and 22 s (288 k-points) on 4 vCPUs (AMD EPYC).", "r²SCAN single point with band energies, 3 runs (12 atoms, 49 k-points): from 9 s (bands at 6 k-points) to 18 s (bands at 53 k-points) on 4 vCPUs (AMD EPYC), summing to 37 s.", "r²SCAN+SOC single point with band energies (12 atoms, 49 k-points, with a search for the band edges over many further k-points): 15 s on 16 vCPUs (AMD EPYC).", "Together these used 79 vCPU-minutes."]}}